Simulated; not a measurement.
{"formula": "La2Be2GeO7", "space_group": "P-42_1m", "property": "dielectric response", "method": {"name": "r²SCAN perturbation theory, at 0 K", "program": "dft", "known_error": "In our tests against measurements, in r²SCAN, electronic permittivities of main-group and closed-shell compounds were typically 4% too high (65 crystals), and static ones under 20 were 4% off (85, mostly measured at room temperature)."}, "notes": ["The indices and the reflectance, at normal incidence, hold well below the gap and above the vibrations, and the polarisability is by Clausius and Mossotti's relation. A single permittivity is a mean over directions, and the single index and the reflectance follow from the mean electronic permittivity. The principal indices are listed lowest first, and the birefringence is their spread.", "Tensors have x along a and y in the plane of a and b, and a Born tensor is that of the atom at its site's listed position, with a row for each direction of the field. An element's sites are numbered in the structure's order.", "The listed frequencies are harmonic, at Γ and transverse, with each degenerate set given once. Stability away from Γ wasn't calculated.", "The static permittivity is for a cell that keeps its shape, so it leaves out any part from a piezoelectric strain.", "The remaining notes are on the crystal's structure and ground state.", "The gap in r²SCAN is typically 20 to 30% too narrow, by our tests."], "structure": {"cell": {"a": 7.682, "c": 4.959}, "sites": [["La", "4e", 0.1608, 0.6608, 0.498], ["Be", "4e", 0.3672, 0.8672, 0.0372], ["Ge", "2a", 0, 0, 0], ["O", "2c", 0, 0.5, 0.8357], ["O", "4e", 0.3577, 0.8577, 0.7191], ["O", "8f", 0.077, 0.1735, 0.803]], "relaxed_in": "r²SCAN", "starting_structure": "a measured one from the Crystallography Open Database"}, "values": {"static_permittivity": 12.7, "electronic_permittivity": 3.66, "ionic_permittivity": 9.07, "refractive_index": 1.91, "principal_refractive_indices": [1.878, 1.929, 1.929], "birefringence": 0.051, "reflectance_below_the_gap": 0.098, "electronic_polarisability_Å3_per_formula_unit": 16.4, "static_permittivity_tensor": [[13.9, 0, 0], [0, 13.9, 0], [0, 0, 10.3]], "electronic_permittivity_tensor": [[3.72, 0, 0], [0, 3.72, 0], [0, 0, 3.53]], "born_charges_e": [{"site": "La", "mean": 4.03, "tensor": [[4.18, 0.47, -0.02], [0.47, 4.18, -0.02], [-0.29, -0.29, 3.72]]}, {"site": "Be", "mean": 1.87, "tensor": [[1.75, -0.05, -0.02], [-0.05, 1.75, -0.02], [0.17, 0.17, 2.11]]}, {"site": "Ge", "mean": 3.43, "tensor": [[3.48, 0.11, 0], [-0.11, 3.48, 0], [0, 0, 3.33]]}, {"site": "O1", "mean": -2.24, "tensor": [[-2.22, 0.03, 0], [0.03, -2.22, 0], [0, 0, -2.28]]}, {"site": "O2", "mean": -2.34, "tensor": [[-2.33, -0.36, -0.05], [-0.36, -2.33, -0.05], [-0.06, -0.06, -2.36]]}, {"site": "O3", "mean": -2.07, "tensor": [[-2.0, -0.22, 0.26], [-0.17, -2.22, 0.25], [0.26, 0.33, -2.0]]}], "infrared_active_frequencies_cm-1": [96, 140, 167, 191, 192, 220, 235, 268, 278, 292, 303, 332, 363, 370, 421, 425, 463, 479, 528, 597, 608, 720, 727, 732, 764, 805, 883, 927], "permittivity_that_each_adds": [0.49, 0.36, 1.52, 0.87, 0.13, 0.06, 1.92, 0.11, 0.15, 0.86, 0.01, 0.83, 0.06, 0.12, 0.03, 0.0, 0.03, 0.05, 0.64, 0.01, 0.14, 0.16, 0.07, 0.09, 0.09, 0.01, 0.21, 0.06], "other_optical_frequencies_cm-1": [93, 111, 135, 151, 175, 220, 229, 273, 277, 288, 308, 346, 415, 436, 439, 528, 569, 599, 706, 714, 801, 802, 871], "highest_polar_longitudinal_frequency_cm-1": 992}, "ground_state": {"method": "r²SCAN", "program": "dft", "energy_above_hull_meV_per_atom": 0, "magnetic_order": "none"}, "notes_on_the_results": {"notes": ["Of the 9.07 that the ions add to the mean permittivity, 1.92 comes from the vibration at 235 cm⁻¹ (kinetic energy 82% O), 1.52 from that at 167 cm⁻¹ (44% La, 30% Ge and 22% O) and 0.87 from that at 191 cm⁻¹ (47% La, 28% Ge and 25% O). The lowest vibration that adds 0.1 or more is at 96 cm⁻¹ (86% La), and adds 0.49. The polar vibrations' mean frequency, weighted by what each adds and taken over inverse squares, is 205 cm⁻¹.", "The lowest optical vibration's kinetic energy is 95% La, and the highest one's 51% Be and 48% O."]}, "run_times": {"this_property": ["r²SCAN DFPT Γ-point phonons, permittivity and Born charges with their ground state (24 atoms, 45 k-points, further k-points of its own for the field's response): 57 s on 16 vCPUs (AMD EPYC)."]}}